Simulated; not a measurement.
{"formula": "BaTi(AsO4)2", "space_group": "C2/m", "property": "elastic stiffness", "method": {"name": "r²SCAN, from the stresses under strains of about 1% with the atoms relaxed, at 0 K", "program": "dft", "known_error": "In our tests of r²SCAN on semiconductors and insulators without moments, the bulk modulus was typically 6% from the measured one (167 crystals), and the shear modulus 4%, mostly too high (57)."}, "notes": ["The constants are the independent ones, in Voigt's notation, with x along a and y in the plane of a and b.", "The first three moduli are a polycrystal's, as Hill's means of Reuss's and Voigt's bounds, and they give the sound speeds and the Debye temperature. The hydrostatic bulk modulus is a single crystal's, in the limit of zero pressure. The minimum conductivity is Cahill's estimate of what vibrations alone would carry in the same solid fully disordered, at high temperature, and isn't the crystal's.", "An elastically stable crystal can still have unstable vibrations.", "The remaining notes are on the crystal's structure and ground state.", "In a wide-gap oxide of Ti, V, Nb, Ta, Mo or W, the gap in r²SCAN is typically 0 to 15% below the measured edge of absorption, by our tests."], "caution": "Some of these results are doubtful; see the notes after them.", "structure": {"cell": {"a": 8.374, "b": 5.444, "c": 7.82, "beta": 94.44}, "sites": [["Ba", "2a", 0, 0, 0], ["Ti", "2c", 0, 0, 0.5], ["As", "4i", 0.3702, 0, 0.7053], ["O", "4i", 0.226, 0, 0.5433], ["O", "4i", 0.3118, 0, 0.9032], ["O", "8j", 0.0134, 0.2477, 0.3175]], "relaxed_in": "r²SCAN", "starting_structure": "a calculated one from the Materials Project"}, "values": {"bulk_modulus_GPa": 58.5, "shear_modulus_GPa": 40.3, "young_modulus_GPa": 98.4, "poisson_ratio": 0.22, "elastically_stable": true, "elastic_constants_GPa": {"C11": 82.2, "C12": 46.4, "C13": 21.7, "C22": 192, "C23": 46.5, "C33": 106, "C44": 43.9, "C55": 37.8, "C66": 43.3, "C15": -17.6, "C25": -16.6, "C35": -14.1, "C46": -11.6}, "density_g_per_cm3": 4.33, "hydrostatic_bulk_modulus_GPa": 49.3, "bulk_modulus_bounds_GPa": [49.3, 67.7], "shear_modulus_bounds_GPa": [38.0, 42.7], "universal_anisotropy_index": 0.99, "bulk_over_shear_modulus": 1.45, "young_moduli_along_x_y_z_GPa": [65.4, 153, 91.3], "linear_compressibilities_along_x_y_z_per_TPa": [11.2, 1.39, 7.69], "longitudinal_sound_speed_km_per_s": 5.09, "transverse_sound_speed_km_per_s": 3.05, "mean_sound_speed_km_per_s": 3.38, "debye_temperature_K": 410, "minimum_lattice_thermal_conductivity_W_per_m_K": 1.0}, "ground_state": {"method": "r²SCAN", "program": "dft", "energy_above_hull_meV_per_atom": 0, "magnetic_order": "none"}, "notes_on_the_results": {"notes": ["The crystal is so anisotropic that its polycrystal's bulk modulus, and what follows from that, is only a rough guide."]}, "run_times": {"this_property": ["r²SCAN relaxation in a fixed cell for the elastic constants, 9 runs (12 atoms, 108 k-points): from 6 s (1 step) to 17 s (6 steps) on 16 vCPUs (AMD EPYC), summing to 1.9 min."]}}